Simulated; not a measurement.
{"title": "A matched pair for the selective deposition of TaN: TaCl₅, with no inhibitor, on Mo(110) and on SiO₂", "precursor": "TaCl₅ [tantalum pentachloride]", "series": ["Selective deposition: TaCl₅ [tantalum pentachloride], with no inhibitor, on two surfaces. The first is each member in turn, and the second is amorphous SiO₂ with 4.1 OH per nm²", "Selective deposition: each precursor, with no inhibitor, on two surfaces. The first is bare Mo(110), and the second is amorphous SiO₂ with 4.1 OH per nm²"], "method": "Plane-wave PAW DFT, on periodic slabs. Learned potentials quenched any glass and proposed the poses and paths, and r²SCAN+rVV10 refined the lowest, so it gives the structures, bond lengths and charges. The other functionals' energies are single points on those structures, with hybrids only where the slab has a gap. A lower pose or path may exist, and only a few sorts of first reaction were searched.", "known_errors": "Such calculations failed our test of whether they predict a measured selectivity. A kinetic rule, which we fixed beforehand, turned their energies into a call of growth on one surface, on the other, or with no selectivity. It was right for 22 of 50 published cases (44%), where always saying “no selectivity” is right for 25. Of the 25 selective cases it got 6 and had 3 backwards, and it called 9 of the other 25 selective. Where all the functionals agreed it was right for 19 of 38. On 24 further cases it got 11, as does that same guess. This tests the slabs, the energies and that rule together, and says nothing of any one energy's accuracy. The simpler comparisons of rates that are given here weren't tested themselves, and neither they nor the methods' agreement should be read as a forecast of whether or where a film grows. Each surface is one small, ideal patch, which is taken to stay as it is. A rate is that of the most reactive site that was found, however scarce, so a face with few such sites can seem as reactive as one with many. Steps, grain boundaries, dirt, later reactions, the precursor's decomposition in the gas and the growth of nuclei are left out, so a ratio of first steps' rates isn't a film's selectivity. This method's transition states missed our check against measurements: r²SCAN+rVV10 put 18 of 19, mostly of small molecules on silicon and metals, lower against the gas than experiments do, and was off by 0.38 eV on average (76% of their mean size, or 3.7 decades in a rate at 250 °C), and rev-vdW-DF2 by 0.30 eV (59%). A second check judged r²SCAN+rVV10's mean errors by pass marks that we fixed beforehand. Its measurements are mostly of small molecules, and its desorptions mostly of weakly bound ones, near 200 K. The 55 free-energy barriers to desorption from metals were 22% off, mostly too high, which passes, but is no better than guessing one value for all (rev-vdW-DF2 was 30% off, mostly too low, and misses). Without Au and Ag r²SCAN+rVV10's error is 32%, which would miss. The 31 on bare oxides and graphite were 18% off, which passes (rev-vdW-DF2 was 29% off, and misses). The 20 prefactors of desorption were 1.5 decades off, mostly too high, which only just passes, but is no better than guessing one value for all. The 16 free-energy barriers to a first reaction on metals were 26% off, mostly too low, which misses (rev-vdW-DF2 was 26% off, mostly too low, and misses). The 14 free-energy barriers to a layer's decomposition on metals were 51% off, mostly too high, which misses, and is no better than guessing one value for all (rev-vdW-DF2 was 50% off, and misses). The worst was four times too high, in a perfect layer that left its fragments no free site, and 3 more layers gave no value. The 10 chances that a precursor reacts at a collision were 4.2 decades off, too high in 8, which misses, and is no better than guessing one value for all (rev-vdW-DF2 was 4.0 decades off, too high in 8, and misses). About half of those references are our estimates from the dose that saturates a face, whereas the calculation is for its best site. The 12 chances that H₂ or CH₄ reacts at a collision with a metal were 1.6 decades off, too high in 12, which passes (rev-vdW-DF2 was 1.0 decades off, too high in 10, and passes). The 43 full layers' densities were 27% off, which misses. On metals the outcome was right for 42 of 43 molecules that react on heating, and 18 of 27 that leave whole, which misses. Another 5 of its slowest cases hadn't ended. No rate was checked for a precursor of Mo, Ru or Hf, on a native oxide, or for any precursor on a layer. The SiO₂ slab isn't in its lowest form. The values here count from the slab as it was prepared, unless they say otherwise.", "definitions": "Energies are electronic ones, in eV, with no zero-point term. A binding energy, a top and a reaction energy count from the surface and the molecule apart, and are negative where they lie lower. A reaction's top is its highest saddle, or what stands in for one, and its products may lie higher still. Its barrier is that top above the whole molecule's bound state, as it's given. No barrier was searched between that state and the gas or a path's start, so the desorption barrier is taken as the binding's size. A reaction's values are those of the site where its path was followed, and its product may lie lower at another. A table of the fastest reaction's rates takes each method's own fastest at each temperature. A star marks what is bound to the surface, and ·H a molecule or ligand that has taken up a hydrogen.", "rates": {"about": "Rates are by transition-state theory, from each named method's energies on r²SCAN+rVV10's structures, with a value for each temperature. The spread is the range of the methods' logarithms. rev-vdW-DF2 and optB88-vdW are close kin, so their agreement shows little. Gases are ideal, with their translation, rigid rotation, symmetry number and spin. Calculated vibrations are r²SCAN+rVV10's harmonic ones, of the whole molecule and of the surface's light atoms that it engages. A small imaginary one counts as real, and any under 50 cm⁻¹ is raised to that. Every site is taken to cover 0.2 nm², to match the calculated one, to ignore its neighbours and to trap each molecule that strikes it while it's empty. Desorption follows from that by detailed balance. “At once” marks a constant over kT/h, about 10¹³ s⁻¹, where this theory fails and no spread is given. A reaction's rate is how fast an unreacted site is converted for good, if that were its only reaction. A product can fall back until its by-product leaves, or until a further step uses it up, which is assumed to take a second. Only the time that a site spends unreacted is counted, so a rate can exceed that step's. A reaction with no barrier, whose product lies below the bound molecule, is taken straight from the gas, with no wait as that molecule, so its rate is an upper limit. The rate includes the wait for a molecule, so it can't exceed the collisions, and methods that all reach that limit may still differ on the barrier. Tunnelling, other conformers and a weakly bound molecule's free gliding are left out, so the spread isn't the whole error. These are single steps on an ideal face, and not rates of growth.", "celsius": [250, 400, 550], "pressures_Pa": {"precursor": 10}}, "surfaces": {"Mo(110)": {"is": "bare Mo(110)", "work_function_eV": {"r²SCAN+rVV10": 4.74}}, "SiO₂": {"is": "amorphous SiO₂ with 4.1 OH per nm²", "note": "This is one patch of 1.5 nm² of one glass, whose sites differ from each other and from other patches'. It has strained small rings, and hollows about 5 Å deep.", "slab's_band_edges_from_the_vacuum_eV": {"r²SCAN+rVV10": {"highest_filled": -8.15, "lowest_empty": -1.93}, "HSE06-D3(BJ)": {"highest_filled": -9.09, "lowest_empty": -1.75}}}}, "precursor_on_the_clean_surfaces": {"Mo(110)": {"cell": "1.12 nm², 64 atoms before the gas, 3×3 k-points and 510 eV", "whole_molecule": {"held_by": "4 bonds between its Ta and the face's Mo and 6 bonds between its Cl and the face's Mo", "shortest_distances_Å": {"its Ta to the face's Mo": 2.76, "its Cl to the face's Mo": 2.46}, "its_most_stretched_bond": "Ta–Cl, by 13%", "bader_charge_of_the_bound_molecule_e": -1.38, "binding_energy_eV": {"r²SCAN+rVV10": -4.76, "rev-vdW-DF2": -4.31, "optB88-vdW": -4.23, "spread": "0.53 eV (11%)"}, "vibrations": "calculated", "desorption": {"log10_prefactor_per_second_at_400_C": 17.1, "log10_rate_constant_per_second": {"r²SCAN+rVV10": [-27.5, -17.5, -11.2], "rev-vdW-DF2": [-23.1, -14.1, -8.5], "optB88-vdW": [-22.4, -13.5, -8.0], "spread": [5.1, 4.0, 3.2]}}}, "fastest_reaction_by_r²SCAN+rVV10_at_400_C": {"equation": "TaCl₅ → TaCl₂* + Cl* + Cl* + Cl*, in which further bonds part too", "doubts": ["Some of these results are doubtful; see the notes after them."], "sort": "scission of its Ta–Cl bond", "bader_charge_of_the_gas's_atoms_at_its_end_e": -2.15, "reaction_energy_eV": {"r²SCAN+rVV10": -5.53, "rev-vdW-DF2": -5.03, "optB88-vdW": -4.92, "spread": "0.61 eV (11%)"}, "vibrations": "calculated", "notes_on_the_results": {"doubts": ["No barrier was found on the path to its product, so its rate is an upper limit.", "Its path starts from a shallow minimum 0.32 eV above the bound molecule in r²SCAN+rVV10, so a molecule that has settled needs at least that much.", "In its product's settled form a further bond (Ta–Cl) is 37% longer than in the gas, and so has all but parted.", "Bonds other than its own changed too, and the energies include that.", "Its reaction energy is that of a lower form of the product, to which no way was calculated."]}}, "log10_rate_of_the_fastest_reaction_per_site_per_second": {"r²SCAN+rVV10": [4.1, 4.0, 4.0], "rev-vdW-DF2": [4.1, 4.0, 4.0], "optB88-vdW": [4.1, 4.0, 4.0], "spread": [0.0, 0.0, 0.0]}}, "SiO₂": {"cell": "1.45 nm², 101 atoms before the gas, 1×1 k-points and 540 eV", "whole_molecule": {"held_by": "1 bond between its Ta and the face's O and 1 hydrogen bond between its Cl and the face's H", "shortest_distances_Å": {"its Ta to the face's O": 2.24, "its Cl to the face's H": 2.37}, "its_most_stretched_bond": "Ta–Cl, by 4%", "bader_charge_of_the_bound_molecule_e": -0.05, "binding_energy_eV": {"r²SCAN+rVV10": -1.22, "rev-vdW-DF2": -1.0, "optB88-vdW": -1.18, "HSE06-D3(BJ)": -1.23, "ωB97M-V": -1.25, "spread": "0.25 eV (20%)"}, "vibrations": "calculated", "desorption": {"log10_prefactor_per_second_at_400_C": 17.4, "log10_rate_constant_per_second": {"r²SCAN+rVV10": [6.8, 9.2, 10.6], "rev-vdW-DF2": [8.9, 10.8, 12.0], "optB88-vdW": [7.2, 9.5, 10.9], "HSE06-D3(BJ)": [6.7, 9.1, 10.6], "ωB97M-V": [6.5, 9.0, 10.5], "spread": [2.4, 1.8, 1.5]}}}, "fastest_reaction_by_r²SCAN+rVV10_at_400_C": {"equation": "O–H* + TaCl₅ → O–TaCl₄* + HCl", "doubts": ["Some of these results are doubtful; see the notes after them."], "sort": "exchange of its Cl with the face's O–H", "lengths_at_its_top_Å": {"O–H, parting": 2.29, "H–Cl, forming": 1.29, "Ta–O, forming": 1.92}, "reaction_energy_with_the_by_product_in_the_gas_eV": {"r²SCAN+rVV10": -0.92, "rev-vdW-DF2": -0.73, "optB88-vdW": -0.89, "HSE06-D3(BJ)": -0.94, "ωB97M-V": -1.03, "spread": "0.30 eV (33%)"}, "desorption_barrier_of_the_by_product_eV": {"r²SCAN+rVV10": 0.22, "rev-vdW-DF2": 0.19, "optB88-vdW": 0.23, "HSE06-D3(BJ)": 0.23, "ωB97M-V": 0.19, "spread": "0.04 eV (18%)"}, "vibrations": "calculated", "log10_prefactor_per_second_at_400_C": 15.1, "notes_on_the_results": {"doubts": ["Another proposed path, which might be lower, came to nothing in DFT.", "Its saddle is very loose, or another motion's."]}}, "log10_rate_of_the_fastest_reaction_per_site_per_second": {"r²SCAN+rVV10": [4.0, 3.8, 3.6], "rev-vdW-DF2": [3.7, 3.2, 3.0], "optB88-vdW": [4.1, 4.0, 3.8], "HSE06-D3(BJ)": [4.1, 3.9, 3.7], "ωB97M-V": [4.1, 4.0, 3.8], "spread": [0.4, 0.8, 0.8]}}}, "comparison": {"about": "These are calculated steps on ideal slabs, and no forecast of whether or where a film grows, even where the methods agree. A rule that we built on such steps called 22 of 50 published cases of selective deposition rightly (44%), where always saying “no selectivity” gets 25. What follows comes from the same states as the rates above. The precursor's uptake is how often an empty site gains it for at least a second. Where the bound molecule stays that long, every collision is assumed to count, less any that a calculated saddle before that state turns back. Otherwise it's the collisions times the chance of its likeliest reaction that leaves its central atom there. It has a range where a product can fall back or carry that atom off, or where the whole molecule, if it ignored its neighbours, would fill most sites but leaves within a second, as the further step that uses that state up takes a second or no time. Where r²SCAN+rVV10 has a by-product leave within that second, its calculated exit is the further step, and gives no range.", "log10_of_the_precursor's_uptake_on_Mo(110)_over_that_on_SiO₂": {"r²SCAN+rVV10": [0.0, 0.2, 0.4], "rev-vdW-DF2": [0.4, 0.8, 1.0], "optB88-vdW": [0.0, 0.1, 0.2], "spread": [0.4, 0.7, 0.8]}, "at_400_C": "By r²SCAN+rVV10, on Mo(110) the precursor binds by 4.8 eV and stays, and is assumed to be taken up at every collision, which is an upper limit, as any barrier on its way in is left out. On SiO₂ the precursor is taken up by reacting (O–H* + TaCl₅ → O–TaCl₄* + HCl), at about 10^4 s⁻¹. Its calculated uptake is within tenfold on the two by all 3 methods. It's over 1 s⁻¹ on both by all 3 methods."}, "run_times": {"about": "Measured hours of all the calculations that this pair draws on, most of which other records share. A card is a GPU.", "programs": ["dft", "dft", "PET-MAD-S 1.6.0", "simple-dftd3 1.7"], "r²SCAN+rVV10": {"core_hours": 174.04}, "rev-vdW-DF2": {"core_hours": 11.27}, "optB88-vdW": {"core_hours": 12.76}, "HSE06-D3(BJ)": {"core_hours": 5.23}, "ωB97M-V": {"core_hours": 12.86, "card_hours": 0.01}, "searches, and other runs": {"core_hours": 49.07, "card_hours": 0.04}}}